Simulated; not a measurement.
{"formula": "CaNiPd3O8", "space_group": "R-3m", "property": "electric field gradients and quadrupole couplings", "method": {"name": "r²SCAN+U (U = 2.4 eV on Ni)", "program": "our DFT code", "known_error": "In our tests on 74 crystals, none a known magnet or with a U, 83 quadrupole couplings lay typically 10% from the measured ones, but small ones can be far off, and in four salts with nearly degenerate d orbitals Fe's Mössbauer splittings were mostly 1.6 to 3 times too large."}, "notes": ["The gradients are for atoms at rest. Vzz is the tensor's principal value of largest size. A coupling is the size of eQVzz/h, for the isotope's tabulated quadrupole moment Q (Stone, IAEA, INDC(NDS)-0833, 2021). A site's number counts its element's sites in the structure's order.", "The gradient at Ni is less sure than the known error says. In our repeats of gradients over 0.3 × 10²¹ V/m² that passed our other checks, our DFT code's and VASP's sizes differed by over a quarter at 17 of 48 sites of Ni and 12 of 44 of Ir, against 4% of all others.", "The gradients are those of the magnetic state, whose order, uneven filling of the orbitals or slight distortion can give a site a gradient or an asymmetry that the structure's symmetry forbids. Where it makes a site's atoms differ, the largest is given. An NQR line leaves out the hyperfine field of that order, which would split it.", "The remaining notes are on the crystal's structure and ground state.", "In our tests on oxides of divalent Mn or Ni, the gap in r²SCAN with a U was mostly too narrow, by up to 1.8 eV.", "r²SCAN+U can choose the wrong magnetic order, or give one to a crystal that really has none."], "values": {"sites": {"Ca": {"Vzz_1e21_V_per_m2": -3.78, "asymmetry": 0.0, "isotope": "43Ca", "quadrupole_coupling_size_MHz": 3.73, "highest_NQR_line_MHz": 0.8}, "Ni": {"Vzz_1e21_V_per_m2": 0.75, "asymmetry": 0.0, "isotope": "61Ni", "quadrupole_coupling_size_MHz": 2.93, "highest_NQR_line_MHz": 1.46}, "Pd": {"Vzz_1e21_V_per_m2": null}, "O1": {"Vzz_1e21_V_per_m2": -5.46, "asymmetry": 0.0, "Vzz_axis": "along c", "isotope": "17O", "quadrupole_coupling_size_MHz": 3.38, "highest_NQR_line_MHz": 1.01}, "O2": {"Vzz_1e21_V_per_m2": -9.96, "asymmetry": 0.46, "Vzz_axis": "at 87° to its shortest bond (to Pd)", "isotope": "17O", "quadrupole_coupling_size_MHz": 6.16, "highest_NQR_line_MHz": 1.78}}}, "structure": {"cell": {"a": 6.049, "c": 16.507}, "sites": [["Ca", "3a", 0, 0, 0], ["Ni", "3b", 0, 0, 0.5], ["Pd", "9d", 0.5, 0, 0.5], ["O", "6c", 0, 0, 0.227], ["O", "18h", 0.1605, 0.8395, 0.1032]], "relaxed_in": "r²SCAN+U (U = 2.4 eV on Ni)", "starting_structure": "a calculated one, made by putting other elements into a structure from the Materials Project or the Crystallography Open Database and relaxing it with the learned potential PET-OMat"}, "ground_state": {"method": "r²SCAN+U", "program": "our DFT code", "energy_above_hull_meV_per_atom": 1, "magnetic_order": "antiferromagnetic"}, "notes_on_the_results": {"notes": ["In 10²¹ V/m², Vzz comes out as +6.06 (asymmetry 0.08) at Pd. That isn't given as a value, since it's what is left of large parts that cancel, on which our codes have disagreed.", "By Löwdin's projections, O1's p orbital along the axis of Vzz holds 1.69 electrons, and the two across it 1.55 each on average; O2's p orbital along the axis of Vzz holds 1.82 electrons, and the two across it 1.56 each on average. These counts move charge from anions to cations, so they compare only between sites with like neighbours, and to about 0.03 electron. In our tests such counts followed large changes of a gradient, but not always those of about 10%."]}, "run_times": {"this_property": ["Our DFT code, r²SCAN+U single point with electric field gradients (26 atoms, 108 k-points, spin-polarised): 36 s on 16 vCPUs (AMD EPYC).", "Our DFT code, r²SCAN+U single point (26 atoms, 108 k-points, spin-polarised): 64 s on 16 vCPUs (AMD EPYC).", "Together these used 27 vCPU-minutes."]}}